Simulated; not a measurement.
{"formula": "CdGeAs2", "space_group": "I-42d", "property": "surface energy and band edges", "of": {"face": "(0 0 1)", "termination": "half a plane of As, with CdGe at 1.41 Å beneath it as cut"}, "method": {"name": "r²SCAN+rVV10 on a slab, with HSE06 for the band edges that are marked so", "program": "dft", "known_error": "In our tests on ten faces, ionisation energies were on average 0.4 eV off in HSE06 and 0.8 in r²SCAN, and up to 1.1 and 1.7 too low (MgO), and seven faces' affinities 0.3 and 0.4 eV off on average, and up to 0.9 and 1.2; the surface energy is untested."}, "notes": ["The cut leaves half of one plane on each side, and a face that ends in a whole plane can have very different values.", "The cut breaks 5.6 Cd–As (2.63 Å) and 5.6 Ge–As (2.44 Å) bonds per nm², for the two new faces together.", "The slab is bare and stoichiometric. A learned potential (PET-OMat) chose its cut and starting positions, from which r²SCAN+rVV10 relaxed it, with its middle held. A reconstruction may have been missed."], "caution": "Some of these results are doubtful; see the notes after them.", "structure": {"cell": {"a": 5.956, "c": 11.243}, "sites": [["Cd", "4a", 0, 0, 0], ["Ge", "4b", 0, 0, 0.5], ["As", "8d", 0.2784, 0.25, 0.125]], "relaxed_in": "r²SCAN+rVV10", "starting_structure": "a calculated one from the Materials Project", "slab": {"atoms": 64, "thickness_A": 22.5, "surface_cell": {"a": 5.96, "b": 11.91, "gamma": 90.0}}}, "values": {"surface_energy_J_per_m2": 0.82, "ionisation_energy_eV": 5.06, "electron_affinity_eV": 4.9, "ionisation_energy_hse06_eV": 5.21, "electron_affinity_hse06_eV": 4.68, "gap_at_face_eV": 0.16, "tensile_surface_stress_averaged_over_directions_N_per_m": 1.1, "outer_atoms_move_out_from_slab_middle_A": {"As": 0.15}}, "ground_state": {"method": "r²SCAN+rVV10", "program": "dft", "energy_above_hull_meV_per_atom": 0, "magnetic_order": "none"}, "notes_on_the_results": {"notes": ["Relaxing forms new As–As bonds of 2.51 Å.", "It moves Ge atoms by up to 1.1 Å, so the values are of a face that has rearranged, and may no longer end as it was cut.", "Another cut of this face, which the learned potential puts about as low or lower, wasn't calculated to the end or failed a check.", "The remaining notes are on the crystal's structure and ground state.", "In r²SCAN+rVV10, a gap as narrow as this crystal's is often half the real one, or less."]}, "run_times": {"this_property": ["The learned potential PET-OMat, first guess at the structure, which DFT may not use (8 atoms): 10 s on 4 vCPUs (AMD EPYC).", "The learned potential PET-OMat, screening and relaxations of candidate slabs, 3 runs (at most 128 atoms): from 58 s (1 face) to 4.1 min (13 faces) on 16 vCPUs, summing to 6.8 min.", "r²SCAN+rVV10 relaxation in a fixed cell, 7 runs (cell with vacuum): from 3.1 min (24 atoms, 16 k-points, 5 steps) to 57 min (48 atoms, 12 k-points, 25 steps) on 16 vCPUs, summing to 2.5 h.", "r²SCAN+rVV10 single point, 18 runs: from 49 s (16 atoms, 90 k-points) to 9.0 min (64 atoms, 16 k-points, cell with vacuum) on 16 vCPUs, summing to 53 min.", "r²SCAN+rVV10 single point, 5 runs: from 24 s (8 atoms, 128 k-points) to 83 s (24 atoms, 9 k-points, cell with vacuum) on 4 vCPUs (AMD EPYC), summing to 4.7 min.", "r²SCAN+rVV10 single point, 2 runs (64 atoms, cell with vacuum): 17 min (40 k-points) and 17 min (49 k-points) on 32 vCPUs.", "r²SCAN+rVV10 single point with band energies, 3 runs (cell with vacuum): from 3.0 min (40 atoms, 16 k-points, bands at 20 k-points) to 13 min (64 atoms, 12 k-points, bands at 17 k-points) on 16 vCPUs (AMD EPYC), summing to 24 min.", "r²SCAN+rVV10 single point with band energies, 2 runs (8 atoms, bands at 1 k-point): 31 s (75 k-points) and 33 s (5×5×5 k-mesh) on 4 vCPUs (AMD EPYC).", "HSE06 single point, 2 runs: 37 s (8 atoms, 75 k-points) and 3.8 min (24 atoms, 9 k-points, cell with vacuum) on 16 vCPUs (AMD EPYC).", "HSE06 single point, 2 runs (48 atoms, 6 k-points, cell with vacuum): 21 to 54 min each on 32 vCPUs (AMD EPYC).", "HSE06 single point with band energies (8 atoms, 75 k-points, bands at 3 k-points): 52 s on 16 vCPUs (AMD EPYC).", "Together these used 123 vCPU-hours.", "These runs were for 6 cuts of its faces together."]}}